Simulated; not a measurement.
{"material": "BaZrO₃/LaLuO₃ on LaInO₃(001)", "family": "junctions of perovskite oxides", "design": {"substrate": "LaInO3", "face": "001", "first": "BaZrO3", "second": "LaLuO3"}, "junction": "BaZrO₃/LaLuO₃ on LaInO₃(001)", "structure": "perovskite", "substrate": "LaInO₃", "face": "(001)", "method": {"program": "dft", "version": "0.2.0 for most permittivities and relaxations of superlattices", "settings": "PAW at 520 eV. Each layer is relaxed in r²SCAN as a strained bulk crystal. Its band edges are those of a dielectric-dependent hybrid, which is PBE0 with its share of exact exchange set once to the inverse of the layer's electronic permittivity in r²SCAN. r²SCAN adds the shifts from a finer k-mesh and from spin–orbit coupling. The potentials at the atoms of an r²SCAN superlattice line up the two layers, whose middles are held while the interfaces relax, and the barriers are the mean of its two interfaces'."}, "check_against_measurements": {"summary": "The barrier for holes was compared with five measured junctions (Schafranek et al., 2011; Treske et al., 2015; Baniecki et al., 2017; Kim et al., 2019; Hoffmann et al., 2026), which are too few for a verdict. Two of the five are photoemission values that their authors think 0.3 and 0.4 eV too small, and two more junctions were left out since laboratories disagree. Its mean error was 0.58 eV in a value, more than the measured values' mean size of 0.34 eV, and 0.43 eV in a change between two junctions, which beats predicting no change (0.73 eV) only through one of the five. Two barriers calculated as 1.1 eV were measured as 0.16 and 0.30 eV, and one calculated as −0.54 eV as 0.15 eV. HSE06, which hadn't been chosen beforehand, did better on the same five, with 0.37 eV in a value and 0.16 eV in a change. The barrier for electrons did worse than predicting no change, with a mean error of 1.2 eV on six junctions, whose values were derived from valence offsets and gaps, or from tunnelling fits that their authors call underestimates (Kim et al., 2017 and 2019; Cho et al., 2021). Alloys and the gaps are unchecked.", "properties": {"barrier for holes": {"bar": "missed, with too few cases, an error in a change of 0.43 eV, against a bar of 0.35 and 0.73 for predicting no change, and an error in a value of 0.58 eV, against a bar of 0.17", "least_change_taken_as_resolved": "0.75 eV"}}, "failed": {"barrier for electrons": "an error in a change of 0.83 eV, against a bar of 0.13 and 0.27 for predicting no change"}}, "warnings": "An alloy is one small ordered cell, the interfaces are undoped, and the atoms don't vibrate. Whether a layer could be grown, or would relax its strain, separate or take another structure, is untested. Each bulk layer keeps a centre of inversion, so a ferroelectric is calculated unpolarised. The superlattice's free planes can polarise. In five junctions with a titanate, barring their moves in the plane changed the r²SCAN line-up by up to 0.05 eV. Relaxed in the DFT code's r²SCAN, eleven alloys' lattice constants lay from 0.1% below to 0.8% above the interpolated ones, so an alloy's strains can be out by that much. Two B cations in equal amounts are in rock-salt order, whose gap may be far from a random alloy's. The layers share an AO plane at one interface and a BO₂ plane at the other, and the barriers are the mean of the two. Those planes leave no charge even where the cations' valences differ, so any electron gas is left out.", "definitions": "The barrier for electrons is the second layer's conduction edge less the first's, and that for holes is the first's valence edge less the second's. Of the four methods, the last is the result, and the only one that the check against measurements speaks of. The substrate only sets the lattice in the plane. Strain is positive under tension, against a lattice that in an alloy is interpolated linearly between calculated ones.", "barriers_from_the_first_layer_into_the_second_eV": {"r²SCAN": {"electrons": 1.673, "holes": -0.907}, "HSE06": {"electrons": 2.119, "holes": -0.613}, "dielectric-dependent hybrid": {"electrons": 2.116, "holes": -0.593}, "that hybrid with spin–orbit coupling": {"electrons": 2.148, "holes": -0.805}}, "calculated_alignment": "staggered (type II)", "layers": [{"material": "BaZrO₃", "is_an_ordered_model_of_an_alloy": false, "strains_along_the_cell_vectors_in_the_plane_percent": [-1.82, -1.82], "principal_strains_in_the_plane_percent": [-1.82, -1.82], "strain_along_the_growth_percent": 1.19, "mean_bonds_A": {"Zr–O": 2.093}, "mean_B_O_B_angles_degrees": {"in the plane": 167.8, "across the plane": 180.0}, "electronic_permittivity_r2scan": 4.5, "share_of_exact_exchange": 0.222, "orbitals_of_the_edges_r2scan": {"valence": {"O 2p": 0.99}, "conduction": {"O 2p": 0.009, "Zr 4d": 0.991}}, "gap_eV": {"r²SCAN": 3.818, "HSE06": 4.793, "dielectric-dependent hybrid": 5.291, "that hybrid with spin–orbit coupling": 5.265}, "structure_before_relaxing_A": {"symbols": ["O", "O", "O", "O", "O", "O", "O", "O", "O", "O", "O", "O", "Zr", "Zr", "Zr", "Zr", "Ba", "Ba", "Ba", "Ba"], "cell": [[5.839, 0.0, 0.0], [0.0, 5.839, 0.0], [0.0, 0.0, 8.50299]], "positions": [[1.313775, 1.605725, -0.212583], [4.233275, 1.313775, 0.212583], [1.605725, 4.525225, -0.212583], [4.525225, 4.233275, 0.212583], [0.291939, 0.0, 2.125748], [2.627561, 2.9195, 2.125748], [1.605725, 1.313775, 4.464078], [4.525225, 1.605725, 4.038912], [1.313775, 4.233275, 4.464078], [4.233275, 4.525225, 4.038912], [-0.291939, 0.0, 6.377243], [3.211439, 2.9195, 6.377243], [0.0, 0.0, 0.0], [2.9195, 2.9195, 0.0], [0.0, 0.0, 4.251495], [2.9195, 2.9195, 4.251495], [2.9195, 0.0, 2.125748], [0.0, 2.9195, 2.125748], [2.9195, 0.0, 6.377243], [0.0, 2.9195, 6.377243]]}, "structure_after_relaxing_A": {"symbols": ["O", "O", "O", "O", "O", "O", "O", "O", "O", "O", "O", "O", "Zr", "Zr", "Zr", "Zr", "Ba", "Ba", "Ba", "Ba"], "cell": [[5.839, 0.0, 0.0], [0.0, 5.839, 0.0], [0.0, 4.6e-05, 8.510154]], "positions": [[1.30317, 1.616388, 8.51029], [4.22267, 1.303158, -0.000137], [1.61633, 4.535888, 8.51029], [4.53583, 4.222658, -0.000137], [-3e-05, 1.1e-05, 2.127538], [2.91953, 2.919511, 2.127538], [1.61633, 1.303181, 4.25494], [4.53583, 1.616365, 4.255214], [1.30317, 4.222681, 4.25494], [4.22267, 4.535865, 4.255214], [5.83903, 3.4e-05, 6.382615], [2.91947, 2.919534, 6.382615], [0.0, -0.0, 0.0], [2.9195, 2.9195, 0.0], [-0.0, 2.3e-05, 4.255077], [2.9195, 2.919523, 4.255077], [2.919559, 1.1e-05, 2.127538], [-5.9e-05, 2.919511, 2.127538], [2.919441, 3.4e-05, 6.382615], [5.9e-05, 2.919534, 6.382615]]}}, {"material": "LaLuO₃", "is_an_ordered_model_of_an_alloy": false, "strains_along_the_cell_vectors_in_the_plane_percent": [-1.28, -1.28], "principal_strains_in_the_plane_percent": [-1.28, -1.28], "strain_along_the_growth_percent": 1.24, "mean_bonds_A": {"Lu–O": 2.201}, "warning": "The spin–orbit shift of a valence edge with Lu 4f in it is r²SCAN's, and is too large. In LaLuO₃ the DFT code gives 0.21 eV in r²SCAN, and 0.04 eV in the hybrid itself.", "mean_B_O_B_angles_degrees": {"in the plane": 142.5, "across the plane": 141.6}, "electronic_permittivity_r2scan": 4.37, "share_of_exact_exchange": 0.229, "orbitals_of_the_edges_r2scan": {"valence": {"O 2p": 0.664, "Lu 5p": 0.007, "Lu 4f": 0.291, "La 5p": 0.005, "La 5d": 0.025, "La 4f": 0.008}, "conduction": {"O 2p": 0.018, "Lu 5d": 0.311, "La 5d": 0.126, "La 4f": 0.545}}, "gap_eV": {"r²SCAN": 4.585, "HSE06": 6.299, "dielectric-dependent hybrid": 6.814, "that hybrid with spin–orbit coupling": 6.608}, "structure_before_relaxing_A": {"symbols": ["O", "O", "O", "O", "O", "O", "O", "O", "O", "O", "O", "O", "Lu", "Lu", "Lu", "Lu", "La", "La", "La", "La"], "cell": [[5.839, 0.0, 0.0], [0.0, 5.839, 0.0], [0.0, 0.0, 8.430158]], "positions": [[1.313775, 1.605725, -0.210756], [4.233275, 1.313775, 0.210756], [1.605725, 4.525225, -0.210756], [4.525225, 4.233275, 0.210756], [0.291947, 0.0, 2.107539], [2.627553, 2.9195, 2.107539], [1.313775, 1.605725, 4.425835], [4.233275, 1.313775, 4.004323], [1.605725, 4.525225, 4.425835], [4.525225, 4.233275, 4.004323], [-0.291947, 0.0, 6.322618], [3.211447, 2.9195, 6.322618], [0.0, 0.0, 0.0], [2.9195, 2.9195, 0.0], [0.0, 0.0, 4.215079], [2.9195, 2.9195, 4.215079], [2.9195, 0.0, 2.107539], [0.0, 2.9195, 2.107539], [2.9195, 0.0, 6.322618], [0.0, 2.9195, 6.322618]]}, "structure_after_relaxing_A": {"symbols": ["O", "O", "O", "O", "O", "O", "O", "O", "O", "O", "O", "O", "Lu", "Lu", "Lu", "Lu", "La", "La", "La", "La"], "cell": [[5.839, 0.0, 0.0], [0.0, 5.839, 0.0], [0.0, 0.0, 8.468865]], "positions": [[1.152584, 1.769421, 7.919944], [4.072084, 1.150079, 0.548921], [1.766916, 4.688921, 7.919944], [4.686416, 4.069579, 0.548921], [0.686302, 0.26695, 2.117216], [2.233198, 3.18645, 2.117216], [1.152584, 1.769421, 4.783353], [4.072084, 1.150079, 3.685512], [1.766916, 4.688921, 4.783353], [4.686416, 4.069579, 3.685512], [5.152698, -0.26695, 6.351649], [3.605802, 2.65255, 6.351649], [0.0, -0.0, -0.0], [2.9195, 2.9195, -0.0], [0.0, -0.0, 4.234432], [2.9195, 2.9195, 4.234432], [3.002387, -0.259673, 2.117216], [-0.082887, 2.659827, 2.117216], [2.836613, 0.259673, 6.351649], [0.082887, 3.179173, 6.351649]]}}], "superlattice": {"thicknesses_A": {"BaZrO₃": 23.4, "LaLuO₃": 27.5}, "atoms_held": [1, 3, 6, 8, 11, 14, 17, 20, 23, 26, 29, 31, 34, 36, 39, 42, 45, 48, 51, 53, 56, 59, 63, 66, 70, 73, 76, 79, 82, 85, 89, 92, 95, 98, 102, 105, 108, 111, 115, 118], "structure_before_relaxing_A": {"symbols": ["O", "O", "O", "O", "O", "O", "O", "O", "O", "O", "O", "O", "O", "O", "O", "O", "O", "O", "O", "O", "O", "O", "O", "O", "O", "O", "O", "O", "O", "O", "O", "O", "O", "Zr", "Zr", "Zr", "Zr", "Zr", "Zr", "Zr", "Zr", "Zr", "Zr", "Zr", "Ba", "Ba", "Ba", "Ba", "Ba", "Ba", "Ba", "Ba", "Ba", "Ba", "Ba", "O", "O", "O", "O", "O", "O", "O", "O", "O", "O", "O", "O", "O", "O", "O", "O", "O", "O", "O", "O", "O", "O", "O", "O", "O", "O", "O", "O", "O", "O", "O", "O", "O", "O", "O", "O", "O", "O", "O", "Lu", "Lu", "Lu", "Lu", "Lu", "Lu", "Lu", "Lu", "Lu", "Lu", "Lu", "Lu", "Lu", "La", "La", "La", "La", "La", "La", "La", "La", "La", "La", "La", "La", "La"], "cell": [[5.839, 0.0, 0.0], [0.0, 5.839, 0.0], [0.0, 0.000127, 50.926735]], "positions": [[1.30317, 1.616342, 0.000136], [1.30317, 1.616388, 8.51029], [1.30317, 1.616434, 17.020444], [4.22267, 1.303204, 8.510017], [4.22267, 1.30325, 17.020171], [1.61633, 4.535842, 0.000136], [1.61633, 4.535888, 8.51029], [1.61633, 4.535934, 17.020444], [4.53583, 4.222704, 8.510017], [4.53583, 4.22275, 17.020171], [5.83897, 1.1e-05, 2.127538], [5.83897, 5.7e-05, 10.637692], [5.83897, 0.000103, 19.147846], [2.91953, 2.919511, 2.127538], [2.91953, 2.919557, 10.637692], [2.91953, 2.919603, 19.147846], [1.61633, 1.303181, 4.25494], [1.61633, 1.303227, 12.765094], [1.61633, 1.303273, 21.275248], [4.53583, 1.616365, 4.255214], [4.53583, 1.616411, 12.765368], [4.53583, 1.616457, 21.275522], [1.30317, 4.222681, 4.25494], [1.30317, 4.222727, 12.765094], [1.30317, 4.222773, 21.275248], [4.22267, 4.535865, 4.255214], [4.22267, 4.535911, 12.765368], [4.22267, 4.535957, 21.275522], [3e-05, 3.4e-05, 6.382615], [3e-05, 8e-05, 14.892769], [2.91947, 2.919534, 6.382615], [2.91947, 2.91958, 14.892769], [2.91947, 2.919626, 23.402923], [0.0, 0.0, 0.0], [0.0, 4.6e-05, 8.510154], [0.0, 9.2e-05, 17.020308], [2.9195, 2.919546, 8.510154], [2.9195, 2.919592, 17.020308], [0.0, 2.3e-05, 4.255077], [0.0, 6.9e-05, 12.765231], [0.0, 0.000115, 21.275385], [2.9195, 2.919523, 4.255077], [2.9195, 2.919569, 12.765231], [2.9195, 2.919615, 21.275385], [2.919559, 1.1e-05, 2.127538], [2.919559, 5.7e-05, 10.637692], [2.919559, 0.000103, 19.147846], [5.838941, 2.919511, 2.127538], [5.838941, 2.919557, 10.637692], [5.838941, 2.919603, 19.147846], [2.919441, 3.4e-05, 6.382615], [2.919441, 8e-05, 14.892769], [5.9e-05, 2.919534, 6.382615], [5.9e-05, 2.91958, 14.892769], [5.9e-05, 2.919626, 23.402923], [1.152584, 1.769548, 24.971219], [1.152584, 1.769547, 33.440084], [1.152584, 1.769547, 41.908949], [4.072084, 1.150206, 26.069061], [4.072084, 1.150206, 34.537926], [4.072084, 1.150206, 43.006791], [4.072084, 1.150079, 0.548921], [1.766916, 4.689048, 24.971219], [1.766916, 4.689047, 33.440084], [1.766916, 4.689048, 41.908949], [4.686416, 4.069705, 26.069061], [4.686416, 4.069706, 34.537926], [4.686416, 4.069706, 43.006791], [4.686416, 4.069579, 0.548921], [0.686302, 0.267077, 27.637356], [0.686302, 0.267077, 36.106221], [0.686302, 0.267077, 44.575086], [2.233198, 3.186577, 27.637356], [2.233198, 3.186577, 36.106221], [2.233198, 3.186577, 44.575086], [1.152584, 1.769547, 30.303493], [1.152584, 1.769547, 38.772358], [1.152584, 1.769547, 47.241223], [4.072084, 1.150206, 29.205652], [4.072084, 1.150206, 37.674517], [4.072084, 1.150206, 46.143382], [1.766916, 4.689048, 30.303493], [1.766916, 4.689047, 38.772358], [1.766916, 4.689047, 47.241223], [4.686416, 4.069706, 29.205652], [4.686416, 4.069705, 37.674517], [4.686416, 4.069706, 46.143382], [5.152698, 5.572177, 23.402924], [5.152698, 5.572176, 31.871789], [5.152698, 5.572177, 40.340654], [5.152698, 5.572176, 48.809519], [3.605802, 2.652676, 31.871789], [3.605802, 2.652676, 40.340654], [3.605802, 2.652676, 48.809519], [0.0, 0.000127, 25.52014], [0.0, 0.000127, 33.989005], [0.0, 0.000127, 42.45787], [2.9195, 2.919626, 25.52014], [2.9195, 2.919626, 33.989005], [2.9195, 2.919626, 42.45787], [2.9195, 2.9195, 0.0], [0.0, 0.000127, 29.754572], [0.0, 0.000127, 38.223437], [0.0, 0.000127, 46.692302], [2.9195, 2.919626, 29.754572], [2.9195, 2.919626, 38.223437], [2.9195, 2.919626, 46.692302], [3.002387, 5.579454, 27.637356], [3.002387, 5.579454, 36.106221], [3.002387, 5.579454, 44.575086], [5.756113, 2.659953, 27.637356], [5.756113, 2.659953, 36.106221], [5.756113, 2.659953, 44.575086], [2.836613, 0.2598, 23.402924], [2.836613, 0.2598, 31.871789], [2.836613, 0.2598, 40.340654], [2.836613, 0.2598, 48.809519], [0.082887, 3.1793, 31.871789], [0.082887, 3.1793, 40.340654], [0.082887, 3.1793, 48.809519]]}, "structure_after_relaxing_A": {"symbols": ["O", "O", "O", "O", "O", "O", "O", "O", "O", "O", "O", "O", "O", "O", "O", "O", "O", "O", "O", "O", "O", "O", "O", "O", "O", "O", "O", "O", "O", "O", "O", "O", "O", "Zr", "Zr", "Zr", "Zr", "Zr", "Zr", "Zr", "Zr", "Zr", "Zr", "Zr", "Ba", "Ba", "Ba", "Ba", "Ba", "Ba", "Ba", "Ba", "Ba", "Ba", "Ba", "O", "O", "O", "O", "O", "O", "O", "O", "O", "O", "O", "O", "O", "O", "O", "O", "O", "O", "O", "O", "O", "O", "O", "O", "O", "O", "O", "O", "O", "O", "O", "O", "O", "O", "O", "O", "O", "O", "O", "Lu", "Lu", "Lu", "Lu", "Lu", "Lu", "Lu", "Lu", "Lu", "Lu", "Lu", "Lu", "Lu", "La", "La", "La", "La", "La", "La", "La", "La", "La", "La", "La", "La", "La"], "cell": [[5.839, 0.0, 0.0], [0.0, 5.839, 0.0], [0.0, 0.000127, 50.926735]], "positions": [[1.167624, 1.674775, -0.464915], [1.30317, 1.616388, 8.51029], [1.304574, 1.612901, 17.009205], [4.22267, 1.303204, 8.510017], [4.2353, 1.325128, 17.045841], [1.67328, 4.679312, -0.475078], [1.61633, 4.535888, 8.51029], [1.606133, 4.534994, 16.984972], [4.53583, 4.222704, 8.510017], [4.515844, 4.241379, 17.037426], [6.007808, 0.022202, 2.094528], [5.83897, 5.7e-05, 10.637692], [5.888282, -0.035311, 19.151913], [2.757112, 2.937866, 2.165358], [2.91953, 2.919557, 10.637692], [2.833656, 2.929398, 19.149708], [1.59837, 1.304839, 4.333281], [1.61633, 1.303227, 12.765094], [1.674064, 1.212822, 21.440601], [4.499318, 1.561175, 4.20037], [4.53583, 1.616411, 12.765368], [4.571186, 1.665881, 21.093567], [1.317039, 4.231959, 4.334603], [1.30317, 4.222727, 12.765094], [1.249255, 4.18919, 21.36273], [4.266345, 4.487178, 4.200713], [4.22267, 4.535911, 12.765368], [4.095045, 4.631669, 21.29736], [-0.036385, 0.001254, 6.382976], [3e-05, 8e-05, 14.892769], [2.954225, 2.920759, 6.393093], [2.91947, 2.91958, 14.892769], [3.13028, 2.663324, 23.337509], [-0.070661, 0.019145, -0.036346], [0.0, 4.6e-05, 8.510154], [0.000583, 0.002629, 17.017447], [2.9195, 2.919546, 8.510154], [2.908863, 2.926119, 17.017986], [0.013814, -0.011732, 4.259391], [0.0, 6.9e-05, 12.765231], [-0.02103, 0.0156, 21.285062], [2.907688, 2.907822, 4.247389], [2.9195, 2.919569, 12.765231], [2.920427, 2.936791, 21.28597], [2.916681, -0.024957, 2.17954], [2.919559, 5.7e-05, 10.637692], [2.912526, 0.018604, 19.145454], [5.840716, 2.892934, 2.176736], [5.838941, 2.919557, 10.637692], [5.834333, 2.93591, 19.110944], [2.925619, -0.011549, 6.386017], [2.919441, 8e-05, 14.892769], [-0.005514, 2.90844, 6.385892], [5.9e-05, 2.91958, 14.892769], [-0.010141, 2.968921, 23.421714], [1.041484, 1.875186, 25.389971], [1.152584, 1.769547, 33.440084], [1.15543, 1.77213, 41.907851], [4.028053, 1.081556, 25.812782], [4.072084, 1.150206, 34.537926], [4.083823, 1.169969, 43.01933], [4.052815, 1.071041, 0.135782], [1.935925, 4.821343, 24.999544], [1.766916, 4.689047, 33.440084], [1.7621, 4.691473, 41.905596], [4.694279, 4.065259, 26.021206], [4.686416, 4.069706, 34.537926], [4.672965, 4.090684, 43.023885], [4.791179, 4.050127, 0.131772], [0.690021, 0.196133, 27.658342], [0.686302, 0.267077, 36.106221], [0.699234, 0.28078, 44.573941], [2.276167, 3.230316, 27.656356], [2.233198, 3.186577, 36.106221], [2.21884, 3.200883, 44.568595], [1.185876, 1.758501, 30.297348], [1.152584, 1.769547, 38.772358], [1.155042, 1.773296, 47.268278], [4.110678, 1.178824, 29.125803], [4.072084, 1.150206, 37.674517], [4.081249, 1.160552, 46.148432], [1.756561, 4.666346, 30.342072], [1.766916, 4.689047, 38.772358], [1.775547, 4.702678, 47.258556], [4.692144, 4.088859, 29.185813], [4.686416, 4.069705, 37.674517], [4.69032, 4.077899, 46.168682], [5.453207, 5.880469, 23.347872], [5.147689, 5.575153, 31.873345], [5.152698, 5.572177, 40.340654], [5.237614, 5.641642, 48.815104], [3.625084, 2.646746, 31.872478], [3.605802, 2.652676, 40.340654], [3.55231, 2.689832, 48.768093], [0.091263, -0.03234, 25.553184], [0.0, 0.000127, 33.989005], [0.003049, 0.007106, 42.457014], [2.876655, 2.911954, 25.55845], [2.9195, 2.919626, 33.989005], [2.915383, 2.9269, 42.457024], [2.959507, 2.957864, -0.031929], [0.008748, -0.002532, 29.753894], [0.0, 0.000127, 38.223437], [0.026414, 0.008864, 46.680335], [2.954202, 2.931294, 29.757781], [2.9195, 2.919626, 38.223437], [2.896519, 2.929335, 46.680236], [3.045848, 5.58917, 27.573317], [3.002387, 5.579454, 36.106221], [3.015672, 5.589365, 44.579755], [5.815805, 2.655716, 27.605785], [5.756113, 2.659953, 36.106221], [5.741916, 2.66875, 44.57986], [3.034667, 0.175947, 23.410965], [2.833803, 0.259034, 31.875433], [2.836613, 0.2598, 40.340654], [2.853251, 0.277211, 48.83898], [0.105076, 3.182434, 31.859343], [0.082887, 3.1793, 40.340654], [0.0379, 3.174962, 48.836062]]}}, "run_times": ["r²SCAN relaxation of a strained layer in the DFT code, 4 runs (20 atoms): 30 to 150 s each on 16 vCPUs (AMD EPYC, Intel Xeon).", "r²SCAN bands and permittivity of a strained layer in the DFT code, 2 runs (20 atoms): 112 to 203 s each on 16 vCPUs (Intel Xeon).", "r²SCAN, HSE06, dielectric-dependent hybrid and spin–orbit levels of a strained layer in the DFT code, 2 runs (20 atoms): 126 to 423 s each on 16 vCPUs (AMD EPYC, Intel Xeon).", "r²SCAN relaxation of the superlattice (120 atoms): 327 s on 16 vCPUs (AMD EPYC)."]}